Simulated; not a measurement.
{"series": "Core levels after a step on bare Co(0001): MoL₆ dissociates at its bond to L", "what_changes": "the ligand L", "about": "These values are gathered from the members' own records, and the series may have further members that aren't given here. A pair of members is compared in the methods that have both. The methods disagree on it if two put it in opposite orders, each by more than any stated margin, and it's otherwise too close to tell if one is within that margin. Signs are counted likewise. A percentage is null where the mean size is within the margin. Agreement between methods doesn't show that they're right.", "quantities": [{"quantity": "Mo 3d5/2 binding energy from the Fermi level, in eV", "methods_and_checks": ["Plane-wave PAW DFT in VASP 6.6.1, as the difference of total energies with and without a core hole, corrected on a surface for the hole's periodic images. Each functional takes the same structure, which r²SCAN+rVV10 in our DFT code relaxed, mostly from a learned potential's proposal. Each element's binding energies are tied to one measured line, so the functionals' agreement on their size shows little, and it's their changes between members that test them. The runs have a frozen core, and on our test molecules r²SCAN's 2p shifts of Al, Si, P and S were on average 6 to 7% larger than all-electron PySCF's, by up to 0.6 eV, and some metals' were off by as large a share or more. A small shift whose initial- and final-state parts nearly cancel can be off by a larger one. A member with unlike atoms of an element gives the sort that its note names. Unless the quantity names an element, that atom can be of another element from one member to the next, as the one that binds comes first. Outside metals each face has its own zero, its vacuum level, so a change of binding energy between faces includes that of their potentials, and spectra wouldn't show it as it stands. Members can differ in their site and coverage, and their own records have the known errors."], "members": [{"member": "CO", "note": "", "r²SCAN": 227.66, "RPBE": 227.67, "PBEsol": 227.62}, {"member": "F", "note": "3d5/2 of Mo in F5Mo, bonded to 5 F, and to Co of the surface; its own record has a doubt; its sort is unchecked against measurements", "r²SCAN": 229.4, "RPBE": 229.38, "PBEsol": 229.41}], "agreement": {"margin": 0.1, "all methods": {"on_each_member's_sign": {"agree": 2, "disagree": 0}, "on_each_pair's_order": {"agree": 1, "disagree": 0}}, "RPBE against r²SCAN": {"on_each_member's_sign": {"agree": 2, "disagree": 0}, "on_each_pair's_order": {"agree": 1, "disagree": 0}, "mean_difference": -0.005, "mean_absolute_difference_as_percent_of_the_mean_size": 0.0, "mean_absolute_difference_in_changes_between_members_as_percent_of_their_mean_size": 1.7}, "PBEsol against r²SCAN": {"on_each_member's_sign": {"agree": 2, "disagree": 0}, "on_each_pair's_order": {"agree": 1, "disagree": 0}, "mean_difference": -0.015, "mean_absolute_difference_as_percent_of_the_mean_size": 0.0, "mean_absolute_difference_in_changes_between_members_as_percent_of_their_mean_size": 2.9}}}, {"quantity": "shift from the substrate's own line, of a surface atom that the species has changed, in eV", "methods_and_checks": ["Plane-wave PAW DFT in VASP 6.6.1, as the difference of total energies with and without a core hole, corrected on a surface for the hole's periodic images. Each functional takes the same structure, which r²SCAN+rVV10 in our DFT code relaxed, mostly from a learned potential's proposal. Each element's binding energies are tied to one measured line, so the functionals' agreement on their size shows little, and it's their changes between members that test them. The runs have a frozen core, and on our test molecules r²SCAN's 2p shifts of Al, Si, P and S were on average 6 to 7% larger than all-electron PySCF's, by up to 0.6 eV, and some metals' were off by as large a share or more. A small shift whose initial- and final-state parts nearly cancel can be off by a larger one. A member with unlike atoms of an element gives the sort that its note names. Unless the quantity names an element, that atom can be of another element from one member to the next, as the one that binds comes first. Outside metals each face has its own zero, its vacuum level, so a change of binding energy between faces includes that of their potentials, and spectra wouldn't show it as it stands. Members can differ in their site and coverage, and their own records have the known errors."], "members": [{"member": "CO", "note": "2p3/2 of surface Co bonded to 9 Co, and to C and Mo of the species; its own record has a doubt; its sort is unchecked against measurements", "r²SCAN": -0.07, "RPBE": -0.12, "PBEsol": -0.12}, {"member": "F", "note": "2p3/2 of surface Co bonded to 9 Co, and to F of the species; its own record has a doubt; its sort is unchecked against measurements", "r²SCAN": -0.06, "RPBE": -0.12, "PBEsol": -0.12}], "agreement": {"margin": 0.1, "all methods": {"on_each_member's_sign": {"agree": 0, "disagree": 0, "too_close_to_tell": 2}, "on_each_pair's_order": {"agree": 0, "disagree": 0, "too_close_to_tell": 1}}, "RPBE against r²SCAN": {"on_each_member's_sign": {"agree": 0, "disagree": 0, "too_close_to_tell": 2}, "on_each_pair's_order": {"agree": 0, "disagree": 0, "too_close_to_tell": 1}, "mean_difference": -0.055, "mean_absolute_difference_as_percent_of_the_mean_size": null, "mean_absolute_difference_in_changes_between_members_as_percent_of_their_mean_size": null}, "PBEsol against r²SCAN": {"on_each_member's_sign": {"agree": 0, "disagree": 0, "too_close_to_tell": 2}, "on_each_pair's_order": {"agree": 0, "disagree": 0, "too_close_to_tell": 1}, "mean_difference": -0.055, "mean_absolute_difference_as_percent_of_the_mean_size": null, "mean_absolute_difference_in_changes_between_members_as_percent_of_their_mean_size": null}}}]}